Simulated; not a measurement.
{"formula": "Co2Al5", "space_group": "P6_3/mmc", "property": "dilute substitutional solute", "of": {"solute": "Te"}, "method": {"name": "r²SCAN supercell, relaxed in a fixed cell and corrected for its strain", "program": "dft", "known_error": "In pure non-magnetic metals, plain r²SCAN missed 22 measured heats of solution by 0.13 eV on average and up to 0.5, 32 changes of volume by 0.6 Å³ and up to 3.8, with transition metals' the worst, and 18 bindings with a vacancy by 0.07 eV and up to 0.2, and all three heats at saturation were 0.3 to 0.7 eV too high; no compound was checked."}, "notes": ["One atom of Te took the place of one of Al or Co in a supercell of 84 atoms that repeats every 10.7 Å, and the atoms were relaxed in the fixed cell. Each of five unlike sites was calculated.", "An element's sites are numbered in the order in which the structure lists them."], "values": {"replaces": "Al", "site": ["Al", "6h", 0.5318, 0.0636, 0.25], "heat_of_solution_from_its_element_eV": 2.23, "chemical_potential_of_the_replaced_atom_for_that_heat_from_its_element_eV": -0.24, "heat_of_solution_at_saturation_eV": 3.01, "change_of_volume_Å3_per_solute_atom": 9.6}, "structure": {"cell": {"a": 7.613, "c": 7.52}, "sites": [["Co", "2c", "1/3", "2/3", 0.25], ["Co", "6h", 0.8731, 0.7462, 0.25], ["Al", "2a", 0, 0, 0], ["Al", "6h", 0.5318, 0.0636, 0.25], ["Al", "12k", 0.1938, 0.3876, 0.061]], "relaxed_in": "r²SCAN", "starting_structure": "a measured one from the Crystallography Open Database"}, "ground_state": {"method": "r²SCAN", "program": "dft", "energy_above_hull_meV_per_atom": 0, "magnetic_order": "none"}, "notes_on_the_results": {"notes": ["Its heat of solution on Al2 is 2.23 eV, counted from trigonal Te (space group P3_121). That is for the growth of the host that favours the solute most, with a chemical potential, counted from the element at 0 K, of −0.24 eV for Al, in equilibrium with solid CoAl from the Materials Project. The heat would be 2.54 eV on Al3, 3.47 eV on Al1, 3.90 eV on Co2 and 5.01 eV on Co1, in the growth that favours each. So those differences needn't be site preferences. The Te prefers the site of Al2 to that of Co2 by 2.07 eV where the host is grown poorest in Al, and the site of Al2 to that of Co2 by 1.50 eV where it is poorest in Co. At saturation the heat on Al2 is 3.01 eV, with chemical potentials, counted from the elements at 0 K, of −0.78 eV for Te and −0.24 eV for Al, in equilibrium with solid CoAl from the Materials Project and solid Al₂Te₃ from the Materials Project. The higher the heat at saturation, the less dissolves.", "With the Te on Al2, relaxing moves the nearest atoms: 3 Co by 0.03 Å outwards on average; 4 Al by 0.14 Å outwards. The Te ends 0.07 Å off the site, and as nearest neighbours has 3 Co at 2.47 to 2.51 Å and 4 Al at 2.82 Å. By the cell's stress and the host's bulk modulus, each atom of Te would swell the crystal by 9.6 Å³, or 71% of a mean atom's volume. For the fixed cell's strain, 0.02 eV has been taken off its energy there. For a large misfit, larger cells changed the heats by up to 0.2 eV in our three tests, and may change them by more. The Te itself has next to no moment. The cell has a net moment of 0.67 μB. The host's largest moments, up to 0.35 μB, are on 2 Co at 2.4 Å from the solute's site. The heat is that of this magnetic state, though a real metal may screen such moments, and the functional may overstate them.", "On Al3 the Te would change the volume by +9.2 Å³, and has 4 Co at 2.36 to 2.61 Å and 5 Al at 2.68 to 2.88 Å. On Al1 it would change the volume by +9.2 Å³, and has 6 Co at 2.53 Å and 6 Al at 2.75 Å. On Co2 it would change the volume by +27.9 Å³, ends 0.63 Å off the site, and has 4 Al at 2.45 to 2.66 Å. On Co1 it would change the volume by +26.0 Å³, and has 9 Al at 2.56 to 2.95 Å.", "No site between the atoms was calculated. Each cell was relaxed again after the Te had been pushed 0.3 Å off its place, so that no symmetry could hold it. That gained no more than 0.02 eV. A lower form may still have been missed. Zero-point motion and the entropy of vibrations are left out."]}, "run_times": {"this_property": ["Choice of a supercell: 1 s on 16 vCPUs (AMD EPYC).", "r²SCAN single point, 13 runs: from 38 s (84 atoms, 3×3×3 k-mesh, spin-polarised) to 7.5 min (84 atoms, 175 k-points, spin-polarised) on 16 vCPUs (AMD EPYC), summing to 33 min.", "r²SCAN relaxation in a fixed cell, 16 runs (84 atoms, 3×3×3 k-mesh): from 23 s (4 steps) to 3.7 min (spin-polarised, 5 steps) on 16 vCPUs (AMD EPYC), summing to 26 min.", "Together these used 16 vCPU-hours.", "Its runs, timed or not, include those on the perfect crystal, but not any shared ones behind its elements' energies and its competing phases."]}}